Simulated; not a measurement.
{"formula": "Cs2CaH4", "space_group": "I4/mmm", "property": "lattice thermal conductivity", "of": {"temperature_K": 600}, "method": {"name": "the phonons' Boltzmann equation with three-phonon, four-phonon and isotope scattering, and wave-like tunnelling between branches, on forces from r²SCAN", "program": "The DFT code, phono3py 4.13 and FourPhonon 1.3, with our own scripts for the force constants", "known_error": "In our tests near 300 K, some in PBEsol, crystals that were too anharmonic for this method or had imaginary modes came out at 0.3 to 4 times the measured value."}, "notes": ["The crystal is taken as perfectly ordered, and any mixing of its elements on one kind of site, as in a solid solution, would usually lower the conductivity, and greatly if their masses differ widely.", "Wavevectors q are in the reciprocal axes of the conventional cell.", "The remaining notes are on the crystal's structure and ground state.", "The gap in r²SCAN is typically 20 to 30% too narrow, by our tests."], "caution": "Some of these results are doubtful; see the notes after them.", "values": {"conductivity_W_per_m_K": null}, "structure": {"cell": {"a": 4.59, "c": 15.526}, "sites": [["Cs", "4e", 0, 0, 0.352], ["Ca", "2a", 0, 0, 0], ["H", "4c", 0, 0.5, 0], ["H", "4e", 0, 0, 0.1481]], "relaxed_in": "r²SCAN", "starting_structure": "a calculated one from the Materials Project"}, "ground_state": {"method": "r²SCAN", "program": "dft", "energy_above_hull_meV_per_atom": 0, "magnetic_order": "none"}, "notes_on_the_results": {"notes": ["The conductivity isn't settled, since in displacements as large as thermal motion's at 600 K the cubic forces are 33.7% of the harmonic ones, and we trust force constants of the lattice at rest only up to 30%. The fitted force constants give no imaginary phonon.", "Its phonons' widths are on average 19.5% of their frequencies, counting none as over 100%, where we trust this perturbation theory only up to 8%. The solution itself came to 1.52 W/(m K), as a mean over directions. That and the figures below may be far off, and count as no values. In our tests, crystals that were too anharmonic mostly came out at 0.4 to 0.9 times their measured conductivities, but CuI at 4 times. The force constants were fitted to the forces in 98 randomly displaced supercells, with Born charges found by perturbation theory with r²SCAN.", "By direction, the solution came to 1.80 W/(m K) in the plane of a and b, and 0.96 along c.", "The heat capacity is 1.56 MJ/(m³ K). In displacements as large as classical thermal motion's, the cubic forces are 34% of the harmonic ones. The strongest bonds set that figure, which says little of a loosely held atom. Over all the modes, most of which carry little heat, the phonons' widths are on average 19.5% of their frequencies. Four-phonon collisions make 21% of the scattering of those that carry the heat.", "Half of the heat is carried by phonons below 35 cm⁻¹, and nine tenths below 169, in a spectrum that reaches 1222 and whose widest gap runs from 194 to 375. Half is carried by free paths of over 14 nm, in modes that hold 1.7% of the heat capacity. Half is carried by phonons that are faster than 1.8 km/s, and half by those that live longer than 9.0 ps. These medians follow whichever modes still carry the heat, so more scattering can raise them.", "By frequency, in steps of 100 cm⁻¹ from zero, the shares of the heat are 71, 22, 0, 0, 1 and 2%, with 3% above 600. By branch, counted from the lowest at each wavevector, the first 6 carry 29, 18, 19, 2, 3 and 1%, and the other 15 together 29%.", "These are the 8 modes with the largest shares of the heat on this mesh of 1,690 wavevectors, each with its number of equivalent wavevectors, its frequency, speed and lifetime, and their joint share: branch 3 at q = (1/13, 0, 1/5), ×8, 21 cm⁻¹, 2.9 km/s, 32 ps, 4.3%; branch 3 at q = (1/13, 0, 0), ×4, 19 cm⁻¹, 3.1 km/s, 27 ps, 2.7%; branch 1 at q = (1/13, 0, 0), ×4, 9 cm⁻¹, 1.6 km/s, 82 ps, 2.1%; branch 3 at q = (1/13, 1/13, 1/5), ×8, 28 cm⁻¹, 2.9 km/s, 15 ps, 1.8%; branch 2 at q = (0, 0, 1/5), ×2, 6 cm⁻¹, 1.5 km/s, 220 ps, 1.6%; branch 1 at q = (0, 0, 1/5), ×2, 6 cm⁻¹, 1.5 km/s, 220 ps, 1.6%; branch 1 at q = (2/13, 1/13, 0), ×8, 20 cm⁻¹, 1.7 km/s, 39 ps, 1.4%; branch 3 at q = (1/13, 0, 2/5), ×8, 29 cm⁻¹, 2.5 km/s, 16 ps, 1.2%. The modes nearest Γ also stand for the longer waves that the mesh misses, so their shares, and those of the lowest frequencies, depend on the mesh. The four-phonon rates are sampled at random, so the lifetime and share of a mode that is scattered mostly that way can be far off.", "It would be 26% higher without four-phonon scattering, 1% higher with one isotope of each element, and 3% lower by relaxation times, which treat every collision as resisting the flow. Tunnelling between modes gives 19% of it, or 0.29 W/(m K), which is left out of the shares of the heat above. Our own correction for the longest sound waves, which phono3py's mesh samples poorly, gives 7% of the conductivity. In grains of 100 nm, whose walls scatter every phonon, it is 1.27 W/(m K), or 84% as much. That includes 0.29 W/(m K) of tunnelling, which was calculated again with the walls' scattering added to the modes' widths. Of the heat in those grains, tunnelling aside, half is carried below 41 cm⁻¹ and nine tenths below 176, and the lowest three branches carry 58%. With tunnelling, the conductivity within such a grain is 1.53 W/(m K) along a, 1.53 along b and 0.75 along c. Tunnelling isn't calculated again for the mean values without four-phonon scattering and with one isotope of each element, but is held at 0.29 W/(m K).", "By the fitted force constants, the lowest optical mode at Γ is 49 cm⁻¹, moving the atoms mostly perpendicular to c, with 100% of its kinetic energy on Cs; and the lowest mode of the waves that double the cell, at the zone-boundary point q = (0, 0, 1), is 22 cm⁻¹, moving the atoms mostly perpendicular to c, with 86% of its kinetic energy on Cs and 13% on Ca. Under 40 cm⁻¹ the fit can be off by tens of cm⁻¹, and can hide a weak instability. A mode can be low because its atoms are heavy, so these shares needn't show which atom is held most loosely.", "At 600 K its phonons are strongly damped. Heat then also shifts their frequencies, which is left out, and can change the value by a third or more. Hydrogen's zero-point motion is large, and its effect on the force constants is left out. In our test, r²SCAN gave LiH 1.5 times its measured conductivity, and NaH 3 times a pressed pellet's.", "A separate calculation of its harmonic spectrum, by frozen waves, found no imaginary mode at its own wavevectors."]}, "run_times": {"this_property": ["Drawing of randomly displaced supercells: 1 s on 4 vCPUs (AMD EPYC).", "r²SCAN single point, 94 runs: from 8 s (21 atoms, 12 k-points) to 20 s (35 atoms, 8 k-points) on 4 vCPUs, summing to 19 min.", "r²SCAN single point, 8 runs: from 7 s (21 atoms, 36 k-points) to 14 s (35 atoms, 3×3×3 k-mesh) on 16 vCPUs (AMD EPYC), summing to 72 s.", "r²SCAN DFPT permittivity and Born charges with their ground state (7 atoms, 75 k-points, further k-points of its own for the field's response): 12 s on 4 vCPUs (AMD EPYC).", "phono3py and FourPhonon, phonon Boltzmann transport with three-phonon scattering and randomly sampled four-phonon processes, after a fit of force constants to given forces (7 atoms, 1,690 three-phonon q-points): 4.7 min on 16 vCPUs (AMD EPYC).", "Together these used 2.9 vCPU-hours."]}}